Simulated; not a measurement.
{"formula": "Y3FeGa3Sn2", "space_group": "P-62m", "property": "magnetocrystalline anisotropy and orbital moments", "method": {"name": "r²SCAN with spin–orbit coupling, in the projected form, by second variation, summed by tetrahedra", "program": "dft", "known_error": "On 20 ferromagnetic metals in our tests, given their measured structures and orders, it had the measured easy direction for 16 and the anisotropy constant within a factor of two for 10, but another order can reverse its sign. r²SCAN has no unique form for spins that can tilt. On 60 random magnets with small cells, in the DFT code but with smearing, older PAW data and coarser k-meshes, the spin–orbit part in its multicollinear form, which we trust less, differed from the projected form's by a median of 21%, and had the other sign for 6. In the projected form, second variation came within 10% of self-consistent runs for 56 of the 58 of those that had both."}, "notes": ["The anisotropy is for 0 K, and includes the dipolar energy. We haven't tested the orbital moments against measurements.", "The remaining notes are on the crystal's structure and ground state.", "r²SCAN puts the magnetic metals Cr, Fe and Co too low in energy beside many of their compounds, so one that has been made can seem unstable, most of all where that element is among its competing phases.", "r²SCAN can give a metal moments that are too large, or that the real one lacks, and can choose the wrong order."], "caution": "The crystal's structure or ground state is in some doubt; see the notes after the results.", "structure": {"cell": {"a": 7.282, "c": 4.258}, "sites": [["Y", "3f", 0.3831, 0, 0], ["Fe", "1a", 0, 0, 0], ["Ga", "3g", 0.7827, 0, 0.5], ["Sn", "2d", "1/3", "2/3", 0.5]], "relaxed_in": "r²SCAN", "starting_structure": "a calculated one from the Alexandria database"}, "values": {"anisotropy_constant_MJ_per_m3": 0.087, "anisotropy_energy_meV_per_magnetic_atom": 0.11, "easy_axis": "c", "hard_axis": "[210]", "direction_is_clear_of_the_k_point_error": true, "orbital_moments_μB": {"spins along c": {"Y": -0.005, "Fe": 0.062}, "spins along b": {"Y": -0.002, "Fe": 0.049}}}, "ground_state": {"method": "r²SCAN", "program": "dft", "energy_above_hull_meV_per_atom": 127, "magnetic_order": "antiferromagnetic"}, "notes_on_the_results": {"notes": ["In the calculated order, spins are opposed in all of the Fe–Fe pairs at 4.26 Å. The real crystal's pattern can be another.", "Spin–orbit coupling is added to the collinear state by second variation. In r²SCAN the spin moments within atomic spheres are Y ±0.06 and ±0.03; Fe ±2.20 μB.", "The easiest direction is c. Spins along b cost 0.106 meV per magnetic atom more, and along [210], the hardest, 0.117. The barrier between the first two is K = 0.087 MJ/m³, to within about 0.005 from the k-points and how they are summed. The order has less symmetry than the crystal, and this is for the domain whose spins are reversed by the shortest step along [110] and kept by that along b.", "In meV per magnetic atom, the energy along b less that along c is made of +0.107 from spin–orbit coupling in second variation with smearing, +0.007 from removing the smearing and −0.009 from the dipolar fields between the atoms (without a sample's shape). Half the change in each element's spin–orbit energy is Y −0.041, Fe +0.157, Ga +0.000, Sn −0.006. That splits what two elements cause together equally between them, and would add up to the first part if second order were exact.", "Orbital moments are means over a site's atoms, projected on orthogonalised (Löwdin) atomic orbitals, in second variation, and positive where parallel to the atom's spin.", "The dipolar part is summed over the spin density of the run without spin–orbit coupling. It leaves out each atom's field on itself, taking an atom to be all the points that lie nearest to it.", "In its projected form, r²SCAN sees the spin density only along the direction that is being tested, so a tilt of the spins away from that direction has no exchange field.", "The finest k-mesh has 1,000 points. The directions' energies are summed on it by tetrahedra, which have no smearing but converge more slowly with the k-mesh. The density, the spin and orbital moments and the elements' shares have a Gaussian smearing of 0.1 eV. The PAW data and the cutoff, of 561 eV, are the defaults of the DFT code.", "The remaining notes are on the crystal's structure and ground state.", "In its magnetic order, a distortion shifts atoms by up to 0.02 Å, which is averaged out in the structure that is given."]}, "run_times": {"this_property": ["r²SCAN single point (18 atoms, 5×5×5 k-mesh, spin-polarised): 50 s on 8 vCPUs (Intel Xeon).", "NumPy and SciPy, dipolar sum over the spin density: 8 s on 8 vCPUs (Intel Xeon).", "r²SCAN single point with force-theorem magnetic anisotropy, continued from the converged state (18 atoms, 5×5×5 k-mesh, 10×10×10 k-mesh for the non-self-consistent bands, spin-polarised): 9.7 min on 8 vCPUs (Intel Xeon).", "Together these used 85 vCPU-minutes."]}}